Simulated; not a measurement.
{"formula": "FeTi2O5", "space_group": "Cmcm", "property": "magnetic ground state among collinear orders", "method": {"name": "r²SCAN+U (U = 2.5 eV on Fe and 1.4 eV on Ti)", "program": "dft", "known_error": "On oxides and halides with a U in our tests, it told rightly whether a magnet has a net moment or is an antiferromagnet in 158 of 184, missed measured ordered moments by 0.3 μB on average, and gave an order to 10 of 11 that really have none."}, "notes": ["The moments are spins alone, and a site's is that within a sphere whose radius is about 0.4 of its atom's shortest bond.", "In our tests on oxides, the gap in r²SCAN with a U missed measured ones by 0.5 eV on average, and was about as often too wide as too narrow."], "caution": "Some of these results are doubtful; see the notes after them.", "structure": {"cell": {"a": 3.739, "b": 9.825, "c": 10.13}, "sites": [["Fe", "4c", 0, 0.1917, 0.25], ["Ti", "8f", 0, 0.1338, 0.5666], ["O", "4c", 0, 0.7939, 0.25], ["O", "8f", 0, 0.0455, 0.1116], ["O", "8f", 0, 0.3137, 0.0583]], "relaxed_in": "r²SCAN+U (U = 2.5 eV on Fe and 1.4 eV on Ti)", "starting_structure": "a calculated one from the Materials Project"}, "values": {"magnetic_order": "antiferromagnetic", "kind_of_order_is_decided_in_this_method": true, "net_moment_μB_per_formula_unit": 0.0, "site_moments_μB": {"Fe": [3.4, -3.4]}, "list_of_orders": [{"order": "the ground state's order (spins opposed in all of the Fe–Fe pairs at 3.74 Å, half at 5.26 Å, half at 5.52 Å and all at 6.31 Å)", "energy_meV_per_magnetic_atom": -12.8}, {"order": "spins opposed in all of the Fe–Fe pairs at 3.74 Å, half at 5.26 Å, half at 5.52 Å and half at 6.31 Å", "energy_meV_per_magnetic_atom": -12.1}, {"order": "spins opposed in all of the Fe–Fe pairs at 3.74 Å, half at 5.26 Å, half at 5.52 Å and none at 6.31 Å", "energy_meV_per_magnetic_atom": -11.5}, {"order": "spins opposed in none of the Fe–Fe pairs at 3.74 Å, none at 5.26 Å, all at 5.52 Å and all at 6.31 Å", "energy_meV_per_magnetic_atom": -1.0}, {"order": "parallel spins", "energy_meV_per_magnetic_atom": 0}]}, "measured": ["The measured magnetic order is antiferromagnetic, by magnetisation and heat capacity, on a single crystal, at low temperature (Xu et al., arXiv:2405.19625, 2024).", "A real order can be non-collinear, or repeat over a longer distance than any of the few arrangements that are calculated."], "ground_state": {"method": "r²SCAN+U", "program": "dft", "energy_above_hull_meV_per_atom": 2}, "notes_on_the_results": {"notes": ["By their coarse meshes of k-points, the list's energies can be several meV off.", "Spins are opposed in all of the Fe–Fe pairs at 3.74 Å and in half at 5.26 Å. The spins form (110) layers 1.3 to 2.2 Å apart, two up and two down.", "This is the lowest state found from ten collinear starts. The list's distances and energies, per Fe, are from rougher runs with fewer k-points, on the structure relaxed from parallel spins. With the full k-points, and relaxed only where that promised a gain, this state lies 12.8 meV per Fe below parallel spins. The list leaves out further states, from −0.5 up.", "The electrons with a U may settle in several states, and this is the lowest that a search found in this cell."]}}